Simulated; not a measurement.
{"formula": "ZrSnS3", "space_group": "Pnma", "property": "relaxed structure and ground state", "method": {"name": "r²SCAN0", "program": "dft", "in_general": "The crystal is relaxed with density functional theory in a plane-wave PAW code, using r²SCAN0, a hybrid of r²SCAN with a quarter of exact exchange, with spin. DFT starts from a learned potential's guess (PET-MAD or PET-OMat) where that lies near the starting structure, and from the starting structure too where the guess goes far. A few collinear magnetic orders are tried wherever a moment survives, and the relaxation keeps the starting symmetry unless such an order lowers it. All this is at 0 K, for perfectly ordered crystals, without zero-point energy, spin–orbit coupling, a Hubbard U or long-range dispersion forces. Here r²SCAN relaxes each crystal first and searches its magnetic orders. r²SCAN0 then relaxes it again on a coarser k-mesh, and its energy is corrected to the usual mesh by the change that r²SCAN shows between the two. In HSE06, where we tested it, that leaves an error of about 2 meV per atom in an insulator, and up to 20 in a metal. Where both functionals give a crystal no moments and a gap of over 0.15 eV, and r²SCAN shows that the coarser mesh displaces its structure, that is corrected in the same way.", "caveats": ["Here k is in the reciprocal axes of the conventional cell. r²SCAN0 is meant for wide gaps. In our tests, those that it put under 5 eV were 0.8 eV too wide on average."]}, "values": {"volume_Å3_per_atom": 25.07, "density_g_per_cm3": 4.06, "formation_energy_eV_per_atom": -1.342, "band_gap_eV": 2.54, "least_direct_gap_eV": 2.54, "magnetic_order": "none"}, "structure": {"cell": {"a": 9.426, "b": 3.73, "c": 14.259}, "sites": [["Zr", "4c", 0.1568, 0.25, 0.0508], ["Sn", "4c", 0.0557, 0.25, 0.6672], ["S", "4c", 0.0153, 0.25, 0.8957], ["S", "4c", 0.1762, 0.25, 0.4978], ["S", "4c", 0.2671, 0.25, 0.2128]], "relaxed_in": "r²SCAN0", "starting_structure": "a measured one from the Crystallography Open Database", "before_relaxation": {"space_group": "Pnma", "cell": {"a": 9.188, "b": 3.717, "c": 13.839}, "sites": [["Zr", "4c", 0.1638, 0.25, 0.0495], ["Sn", "4c", 0.0367, 0.25, 0.6715], ["S", "4c", 0.0123, 0.25, 0.8924], ["S", "4c", 0.1682, 0.25, 0.4918], ["S", "4c", 0.2742, 0.25, 0.2166]]}}, "measured": ["Measured at 295 K: a = 9.188 Å, b = 3.717 Å and c = 13.839 Å (Meetsma et al., Acta Crystallographica C, 1993; COD 2001131). The relaxed volume is 6.1% larger. In the measured cell, the relaxed fractional coordinates put every atom within 0.19 Å of its measured place."], "notes_on_the_results": {"notes": ["Relaxed ZrSnS₃: space group Pnma, 20 atoms in the primitive cell, 25.07 Å³ per atom, 4.06 g/cm³", "Neighbours: Zr has 6 S at 2.53 to 2.59 Å [ZrS₆ octahedron, angles 86 to 94°]. Sn has 4 S (2 at 2.59, 1 at 2.67 and 1 at 3.28 Å) [SnS₃ trigonal pyramid; 2 more S at 3.71 Å]. S1 has 3 Zr (1 at 2.58 and 2 at 2.59 Å) and 1 Sn at 3.28 Å. S2 has 2 Zr at 2.55 Å and 1 Sn at 2.67 Å. S3 has 1 Zr at 2.53 Å and 2 Sn at 2.59 Å. The shortest Zr–Sn distance is 3.68 Å, Zr–Zr 3.73 Å and Sn–Sn 3.73 Å.", "The strongest bonds, judged by their lengths, form chains, and the shortest contact between those is Sn–S at 3.28 Å.", "DFT ends in this structure both from the starting structure and from a learned potential's guess. Those two relaxations were in r²SCAN, from whose result r²SCAN0 went on.", "Formation energy: −1.342 eV per atom, from ω-Zr (space group P6/mmm; r²SCAN0 puts this form 18 meV per atom lower than hcp Zr), grey Sn (space group Fd-3m) and orthorhombic S₈ (space group Fddd).", "Magnetism: no moments.", "r²SCAN had relaxed the crystal to 24.98 Å³ per atom.", "Band gap (r²SCAN0): 2.54 eV, direct, at a point near k = (0.22, 0, 0). On this structure r²SCAN's gap is 1.28 eV, and direct. Here k is in the reciprocal axes of the conventional cell. r²SCAN0 is meant for wide gaps. In our tests, those that it put under 5 eV were 0.8 eV too wide on average."]}, "run_times": {"this_calculation": ["r²SCAN single point, 3 runs (20 atoms): from 12 s (12 k-points) to 25 s (20 k-points, spin-polarised) on 4 vCPUs (AMD EPYC), summing to 60 s.", "r²SCAN single point (20 atoms, 96 k-points): 9 s on 16 vCPUs (AMD EPYC).", "r²SCAN relaxation, 2 runs (20 atoms): 10 s (20 k-points, 8 steps) and 10 s (72 k-points, 2 steps) on 16 vCPUs (AMD EPYC).", "r²SCAN relaxation, 2 runs (20 atoms, 16 k-points): 22 s (5 steps) and 32 s (6 steps) on 4 vCPUs (AMD EPYC).", "r²SCAN0 relaxation (20 atoms, 12 k-points, 8 steps): 3.5 min on 16 vCPUs (Intel Xeon).", "r²SCAN single point with band energies (20 atoms, 20 k-points, bands at 43 k-points): 9 s on 16 vCPUs (AMD EPYC).", "r²SCAN single point with band energies, 2 runs (20 atoms, 20 k-points): 12 s (bands at 7 k-points) and 14 s (bands at 15 k-points) on 4 vCPUs (AMD EPYC).", "r²SCAN0 single point with band energies (20 atoms, 32 k-points, bands at 3 k-points): 56 s on 32 vCPUs (AMD EPYC).", "Together these used 1.8 vCPU-hours."]}}